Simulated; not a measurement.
{"formula": "Li2CaGeO4", "space_group": "I-42m", "property": "quasiparticle band gap", "method": {"name": "G₀W₀ from r²SCAN, without phonons or spin–orbit coupling, but for the values that name the coupling", "program": "dft", "known_error": "In our tests on 11 crystals to which it gave over 7 eV, G₀W₀ from r²SCAN missed the measured band gap by 0.45 eV on average and by up to 0.9, and was too wide in all five oxides and too narrow in three of four fluorides."}, "notes": ["For the gap with spin–orbit coupling, each band edge is moved as the coupling moves it in r²SCAN.", "Excitons absorb light below this gap: by some tens of meV in a covalent semiconductor, by up to several tenths of an eV in an oxide, and by 1 to 4 eV where molecular ions or separate groups, such as NO₂⁻ or VO₄³⁻, hold them.", "The DFT code gives the quasiparticle levels, and our own scripts extrapolate them in plane waves and k-points and interpolate them onto a denser mesh of k-points.", "Coordinates of k are in the reciprocal axes of the conventional cell."], "values": {"band_gap_eV": 7.33, "gap_type": "indirect, but nearly direct", "valence_top_at": "zone-boundary point k = (0, 0, 1)", "conduction_bottom_at": "Γ", "least_direct_gap_eV": 7.39, "least_direct_gap_at": "Γ", "numerical_error_eV": 0.06, "quasiparticle_weight_at_valence_top": 0.79, "quasiparticle_weight_at_conduction_bottom": 0.85, "gap_between_the_same_states_in_r²SCAN_eV": 5.09, "gap_between_the_same_states_with_bare_exchange_eV": 14.9, "band_gap_with_spin_orbit_eV": 7.33, "least_direct_gap_with_spin_orbit_eV": 7.38}, "structure": {"cell": {"a": 5.124, "c": 6.583}, "sites": [["Li", "4d", 0, 0.5, 0.25], ["Ca", "2a", 0, 0, 0], ["Ge", "2b", 0, 0, 0.5], ["O", "8i", 0.2019, 0.2019, 0.3508]], "relaxed_in": "r²SCAN", "starting_structure": "a measured one from the Crystallography Open Database"}, "ground_state": {"method": "r²SCAN", "program": "dft", "energy_above_hull_meV_per_atom": 0, "band_gap_eV": 5.09, "magnetic_order": "none"}, "notes_on_the_results": {"notes": ["On 64 k-points, with the screening and the empty bands cut off at 100 eV, G₀W₀'s gap is an unconverged 6.94 eV. Extrapolating the mesh, from 27 and 64 points, changes that by −0.03 eV. Extrapolating the basis, by runs with harder PAW files and cutoffs of up to 400 eV on a coarser mesh, and by a remainder that is fitted to higher cutoffs in small cells, changes it by +0.42 eV. The numerical error is about ±0.06 eV, mostly from the basis.", "Spin–orbit coupling changes r²SCAN's gap by under 0.02 eV."]}, "run_times": {"this_property": ["G₀W₀@r²SCAN quasiparticle energies with their ground state, 6 runs (8 atoms): from 5 s (2×2×2 k-mesh, 223 bands, 100 eV screening cutoff) to 61 s (2×2×2 k-mesh, 1,597 bands, 400 eV screening cutoff) on 4 vCPUs (AMD EPYC), summing to 2.0 min.", "r²SCAN single point with band energies (8 atoms, 5×5×5 k-mesh, bands at 11 k-points): 4 s on 4 vCPUs (AMD EPYC 9R45).", "r²SCAN+SOC single point with band energies (8 atoms, 5×5×5 k-mesh, with a search for the band edges over many further k-points): 16 s on 4 vCPUs (AMD EPYC).", "Together these used 9.3 vCPU-minutes."]}}